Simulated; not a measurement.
{"formula": "TaPd3Pt4", "space_group": "I4/mmm", "property": "electric field gradients and quadrupole couplings", "method": {"name": "r²SCAN", "program": "our DFT code", "known_error": "These runs use's own PAW data, which differ from the ground state's."}, "notes": ["The gradients are for atoms at rest. Vzz is the tensor's principal value of largest size. A coupling is the size of eQVzz/h, for the isotope's tabulated quadrupole moment Q (Stone, IAEA, INDC(NDS)-0833, 2021). A site's number counts its element's sites in the structure's order.", "Spin–orbit coupling is left out, which can move the gradients at and beside Ta and Pt. In our tests it moved some heavy elements' by next to nothing, and Bi's in Bi₂Se₃ by over half.", "We haven't compared a gradient at Pt with measurement, so the known error doesn't cover it."], "caution": "Some of these results are doubtful; see the notes after them.", "structure": {"cell": {"a": 3.951, "c": 15.697}, "sites": [["Ta", "2a", 0, 0, 0], ["Pd", "2b", 0, 0, 0.5], ["Pd", "4e", 0, 0, 0.2525], ["Pt", "8g", 0, 0.5, 0.1209]], "relaxed_in": "r²SCAN", "starting_structure": "a calculated one from the Alexandria database"}, "values": {"sites": {"Ta": {"Vzz_1e21_V_per_m2": -9.35, "asymmetry": 0.0, "isotope": "181Ta", "quadrupole_coupling_size_MHz": 716, "highest_NQR_line_MHz": 154}, "Pd1": {"Vzz_1e21_V_per_m2": -6.83, "asymmetry": 0.0, "isotope": "105Pd", "quadrupole_coupling_size_MHz": 109, "highest_NQR_line_MHz": 32.7}, "Pd2": {"Vzz_1e21_V_per_m2": 0.46, "asymmetry": 0.0, "isotope": "105Pd", "quadrupole_coupling_size_MHz": 7.33, "highest_NQR_line_MHz": 2.2}, "Pt": {"Vzz_1e21_V_per_m2": -7.12, "asymmetry": 0.16, "Vzz_axis": "at right angles to c"}}}, "ground_state": {"method": "r²SCAN", "program": "our DFT code", "energy_above_hull_meV_per_atom": 3, "magnetic_order": "none"}, "notes_on_the_results": {"notes": ["By Löwdin's projections in our DFT code, Pt's d orbitals hold 8.96 electrons, and dxy + dx²−y² − (dxz + dyz)/2 − dz² is −0.02, with z along the axis of Vzz. These counts move charge from anions to cations, so they compare only between sites with like neighbours, and to about 0.03 electron. A positive imbalance makes Vzz more positive, but uneven p orbitals, which aren't counted, often outweigh it.", "The gradient at Pd1, Pd2 and Pt is what is left of large parts that cancel. In our repeats of gradients over 0.3 × 10²¹ V/m² that passed our other checks, our DFT code's and VASP's sizes differed by over a quarter at 3 of 36 sites of Pd.", "At Ta, Pd1 and Pd2, a coarser mesh of k-points may change the gradient by up to a quarter, or by 0.04 × 10²¹ V/m² where it is small."]}, "run_times": {"this_property": ["Our DFT code, r²SCAN single point with electric field gradients (8 atoms, 3,087 k-points): 1.7 min on 4 vCPUs (Intel Xeon).", "Our DFT code, r²SCAN single point with electric field gradients on a coarser k-mesh as a check (8 atoms, 1,600 k-points): 1.7 min on 4 vCPUs (Intel Xeon).", "Our DFT code, r²SCAN single point (8 atoms, 800 k-points): 25 s on 4 vCPUs (AMD EPYC).", "Together these used 15 vCPU-minutes."]}}